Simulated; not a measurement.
{"formula": "Na2SrMg(PO4)2", "space_group": "C2/c", "property": "band gap under pressure", "method": {"name": "r²SCAN, from cells of slightly less and more volume with the shape and atoms relaxed, at 0 K", "program": "dft", "known_error": "In our tests of r²SCAN on nine mostly stiff crystals without moments, the gap's dE/d ln V was on average 1.0 eV from the measured one and its dE/dP 7 meV per GPa, though a soft crystal's error per GPa can be many times that."}, "notes": ["The remaining notes are on the crystal's structure and ground state.", "The gap in r²SCAN is typically 20 to 30% too narrow, by our tests."], "values": {"gap_slope_with_pressure_meV_per_GPa": 74.5, "gap_slope_with_log_volume_eV": -6.62, "least_direct_gap_slope_with_log_volume_eV": -6.49, "hydrostatic_bulk_modulus_GPa": 88.8}, "structure": {"cell": {"a": 9.068, "b": 5.297, "c": 13.475, "beta": 89.94}, "sites": [["Na", "8f", 0.1674, 0.4767, 0.4111], ["Sr", "4e", 0, 0.9408, 0.25], ["Mg", "4a", 0, 0, 0], ["P", "8f", 0.1672, 0.4798, 0.1328], ["O", "8f", 0.0711, 0.2464, 0.1093], ["O", "8f", 0.1012, 0.2878, 0.5788], ["O", "8f", 0.1726, 0.4674, 0.7437], ["O", "8f", 0.1764, 0.065, 0.909]], "relaxed_in": "r²SCAN", "starting_structure": "a calculated one from the Open Quantum Materials Database"}, "ground_state": {"method": "r²SCAN", "program": "dft", "energy_above_hull_meV_per_atom": 0, "band_gap_eV": 6.07, "magnetic_order": "none"}, "notes_on_the_results": {"notes": ["With 2% less and more volume (steps of 0.02 in ln V), and the shape and atoms relaxed, the pressure changes by +1.87 and −1.68 GPa, which is a bulk modulus of 88.8 GPa. Each 1% of volume changes a by 0.38%, b by 0.21% and c by 0.41%, and the angles too.", "The r²SCAN gap changes by +132 meV when squeezed and by −133 meV when stretched, so dE/d ln V is −6.62 eV and dE/dP is 74.5 meV per GPa.", "The least direct gap changes by +132 meV when squeezed and by −127 meV when stretched, so its dE/d ln V is −6.49 eV and its dE/dP is 73.0 meV per GPa."]}, "run_times": {"this_property": ["r²SCAN relaxation in a fixed cell, 7 runs (28 atoms, 120 k-points): from 16 s (2 steps) to 29 s (5 steps) on 16 vCPUs (AMD EPYC), summing to 2.6 min.", "r²SCAN single point with band energies, 3 runs (28 atoms, 32 k-points): from 9 s (bands at 33 k-points) to 12 s (bands at 25 k-points) on 16 vCPUs (AMD EPYC), summing to 30 s.", "Together these used 50 vCPU-minutes."]}}